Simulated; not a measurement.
{"material": "C2/m TaSb₂(20-1) on I4/mmm TiAl₃(112)", "family": "joints between two conductors", "design": {"substrate": "TiAl3", "film": "TaSb2", "fit": 1}, "method": "One abrupt interface between two stoichiometric slabs in vacuum, at 0 K, with the film strained to the substrate. Indices are on the axes of each space group's standard setting. Each crystal was relaxed beforehand in r²SCAN+rVV10 in VASP. The learned potential PET-MAD ranked its faces and endings, and with D3 chose the arrangement, and but for magnetic metals and some other magnets set the film's thinning and inner displacements and each slab's far face, which DFT holds as they are. r²SCAN+rVV10 in our DFT code (PAW, 480 eV, dipole correction) relaxed up to 6 Å on each side of the interface, and the same atoms of each slab alone, for up to three pairs of endings. The values are those of the pair with the highest work of separation less the cost of its two cuts, which is the potential's less what the bare slabs gain in DFT.", "check_against_measurements": {"summary": "The works were compared with published values for 30 pairs. The 6 pairs of solid elements, whose values rest on estimated surface energies, were 0.27 J/m² off (root mean square), but the 24 of a metal on a carbide, nitride or boride, mostly measured as liquid drops and then raised by 28% (the median by which the solid metals' calculated surface energies exceed their liquids' measured surface tensions), were 1.3 J/m² too high on average, and their differences hardly beat predicting none (1.15 against 1.26 J/m²). The work functions of 41 faces, nearly all of elements, were 0.31 eV off, and 0.11 eV too low on average. Works between other compounds, and the distance, are unchecked. About a fifth of the library was added after this comparison: most of its magnets, ordered alloys and semimetals, every crystal of over 24 atoms, and those with Pr, Nd or a noble gas.", "properties": {"work of separation": {"bar": "missed, with an error in a change of 1.18 J/m², against a bar of 0.45 and 1.44 for predicting no change", "least_change_taken_as_resolved": "1.45 J/m²"}, "contact potential": {"bar": "missed, with an error in a change of 0.41 eV, against a bar of 0.30 and 0.82 for predicting no change", "least_change_taken_as_resolved": "0.45 eV"}}}, "warnings": ["Nothing tests how far the two crystals would react in time, or whether this interface could be grown. Other faces, endings or oxygen contents can give very different values."], "caution": "Some of these results are doubtful; see the notes after them.", "substrate": {"formula": "TiAl3", "space_group": "I4/mmm", "lattice_lengths_A": [3.816, 3.816, 8.548], "face": "(112)", "cells_in_the_ending": 1, "outer_planes_before_relaxing": "TiAl₃, TiAl₃ at 2.3 Å", "on_the_relaxed_bare_face": "each element's outermost atom lies at a depth of 0.0 Å for Al and 0.2 Å for Ti", "bare_work_function_eV": 4.22}, "film": {"formula": "TaSb2", "space_group": "C2/m", "lattice_lengths_A": [10.245, 3.672, 8.328], "face": "(20-1)", "cells_in_the_ending": 1, "outer_planes_before_relaxing": "Sb, Sb at 0.3 Å, Ta at 1.0 Å, Ta at 2.1 Å", "on_the_relaxed_bare_face": "each element's outermost atom lies at a depth of 0.0 Å for Sb and 1.0 Å for Ta", "note": "The lattice lengths are the unstrained crystal's, and the bare levels the strained film's.", "bare_work_function_eV": 4.87}, "fit": "3 cells of TaSb₂(20-1) on 3 of TiAl₃(112), with [1-12] along [1-31], in 81.8 Å² and 126 atoms; the film is strained by +4.0% and −1.3% in the plane and −0.6% along its normal", "values": {"work_of_separation_J_per_m2": 1.92, "shortest_distance_across_A": 2.65, "contact_potential_eV": 0.65}, "standard_errors": {}, "definitions": {"work_of_separation_J_per_m2": "The energy to part the interface into two relaxed slabs, with the film still strained.", "shortest_distance_across_A": "The shortest distance between an atom of the substrate and one of the film.", "contact_potential_eV": "The film's work function less the substrate's, on the bare faces that join."}, "search": ["the learned potential PET-MAD, with D3's dispersion, relaxed 32 placings, and has a work of separation of 2.09 J/m² for this one", "TiAl₃ ends, before relaxing and in one cell of its face, in TiAl₃, TiAl₃ at 2.3 Å", "TaSb₂ ends, before relaxing and in one cell of its face, in Sb, Sb at 0.3 Å, Ta at 1.0 Å, Ta at 2.1 Å"], "other_endings": [], "bonding": "shortest distance across 2.65 Å (Sb–Ti, the film's atom first); contacts within 1.17 times their covalent radii and 0.7 Å of both atoms' shortest: Sb–Ti 4.9 per nm² at 2.65–2.97 Å, Sb–Al 11.0 per nm² at 2.73–3.02 Å, Ta–Al 3.7 per nm² at 3.22–3.25 Å", "structure": {"cell_A": [[5.054, 5.396, 0.0], [-10.109, 5.396, 0.0], [0.0, 0.0, 40.32]], "symbols": "Ti Al Al Al Ti Al Al Al Ti Al Al Al Ti Al Al Al Ti Al Al Al Ti Al Al Al Ti Al Al Al Ti Al Al Al Ti Al Al Al Ti Al Al Al Ti Al Al Al Ti Al Al Al Ti Al Al Al Ti Al Al Al Ti Al Al Al Ti Al Al Al Ti Al Al Al Ti Al Al Al Sb Sb Ta Ta Sb Sb Sb Sb Ta Ta Sb Sb Sb Sb Ta Ta Sb Sb Sb Sb Ta Ta Sb Sb Sb Sb Ta Ta Sb Sb Sb Sb Ta Ta Sb Sb Sb Sb Ta Ta Sb Sb Sb Sb Ta Ta Sb Sb Sb Sb Ta Ta Sb Sb", "substrate_atoms": 72, "positions_from_the_learned_potential_A": [[-2.14, 8.1, 6.92], [-2.33, 5.4, 6.81], [-4.74, 6.78, 6.86], [-4.74, 9.41, 6.87], [-0.73, 5.4, 9.11], [-0.69, 8.09, 9.17], [-3.24, 9.44, 9.14], [-3.25, 6.74, 9.14], [-4.32, 8.09, 11.42], [-4.32, 5.4, 11.42], [-1.79, 6.75, 11.42], [-6.85, 4.05, 11.42], [-2.88, 5.4, 13.7], [-2.88, 8.09, 13.7], [-5.41, 4.05, 13.7], [-0.35, 6.75, 13.7], [-1.41, 8.1, 16.02], [-1.4, 5.39, 15.95], [-3.96, 6.74, 15.91], [-3.95, 9.45, 15.96], [-5.08, 5.38, 18.13], [-4.92, 8.05, 18.18], [-7.55, 4.07, 18.25], [-2.54, 6.72, 18.15], [-7.2, 8.1, 6.92], [-7.39, 5.4, 6.81], [0.32, 1.39, 6.86], [0.32, 4.01, 6.87], [-5.78, 5.4, 9.11], [-5.75, 8.09, 9.17], [1.81, 4.05, 9.14], [-8.3, 6.74, 9.14], [0.73, 2.7, 11.42], [-9.38, 5.4, 11.42], [-6.85, 6.75, 11.42], [3.26, 4.05, 11.42], [-7.93, 5.4, 13.7], [2.17, 2.7, 13.7], [-5.41, 9.44, 13.7], [-5.41, 6.75, 13.7], [-6.48, 8.08, 16.0], [-6.49, 5.39, 15.91], [1.09, 1.36, 16.0], [1.08, 4.04, 15.98], [-5.02, 10.76, 18.21], [-0.0, 2.67, 18.48], [2.54, 4.03, 18.16], [-7.52, 6.68, 18.22], [-2.14, 2.7, 6.92], [2.72, 5.4, 6.81], [0.32, 6.78, 6.86], [-4.74, 4.01, 6.87], [4.33, 5.4, 9.11], [-0.69, 2.7, 9.17], [-3.24, 4.05, 9.14], [1.81, 6.74, 9.14], [-4.32, 2.7, 11.42], [0.73, 5.4, 11.42], [-1.79, 1.35, 11.42], [-1.79, 4.05, 11.42], [2.17, 5.4, 13.7], [-2.88, 2.7, 13.7], [-0.35, 4.05, 13.7], [-0.35, 1.35, 13.7], [-1.43, 2.7, 16.05], [3.65, 5.39, 15.93], [1.1, 6.74, 16.01], [-3.97, 4.04, 15.93], [-0.03, 5.39, 18.26], [-4.93, 2.72, 18.32], [-2.6, 4.1, 18.18], [-2.36, 1.29, 18.22], [1.56, 6.0, 33.51], [-0.33, 2.47, 33.29], [-1.04, 5.2, 32.45], [3.65, 5.85, 31.38], [-2.13, 3.15, 30.84], [1.01, 4.97, 30.43], [0.19, 7.48, 28.48], [-1.73, 3.9, 28.16], [0.92, 4.8, 27.53], [-2.8, 1.9, 26.39], [-0.14, 2.8, 25.76], [-0.38, 6.42, 25.45], [-2.88, 1.75, 23.46], [0.24, 3.51, 23.12], [-0.47, 6.24, 22.57], [-0.8, 1.49, 21.32], [-1.43, 4.19, 20.62], [1.55, 6.0, 20.57], [-1.81, 7.8, 33.51], [-3.69, 4.27, 33.29], [-4.4, 7.0, 32.45], [0.28, 7.65, 31.38], [-5.5, 4.95, 30.84], [-2.36, 6.77, 30.43], [-3.18, 9.28, 28.48], [-5.1, 5.7, 28.16], [-2.45, 6.6, 27.53], [-6.16, 3.7, 26.39], [-3.51, 4.59, 25.76], [-3.75, 8.22, 25.45], [-6.24, 3.55, 23.43], [-3.12, 5.31, 23.1], [-3.84, 8.04, 22.56], [-4.19, 3.35, 21.25], [-4.85, 6.11, 20.66], [-1.8, 7.79, 20.55], [-5.18, 9.6, 33.51], [-7.06, 6.07, 33.29], [2.33, 3.4, 32.45], [-3.09, 9.45, 31.38], [1.24, 1.36, 30.84], [-5.73, 8.57, 30.43], [3.56, 5.68, 28.48], [1.64, 2.11, 28.16], [-5.82, 8.4, 27.53], [-9.53, 5.5, 26.39], [-6.88, 6.39, 25.76], [2.99, 4.62, 25.45], [-9.61, 5.34, 23.45], [-6.52, 7.1, 23.1], [2.88, 4.43, 22.58], [-7.54, 5.13, 21.21], [1.85, 2.45, 20.66], [-5.21, 9.58, 20.59]], "relaxed_positions_A": [[-2.14, 8.1, 6.92], [-2.33, 5.4, 6.81], [-4.74, 6.78, 6.86], [-4.74, 9.41, 6.87], [-0.73, 5.4, 9.11], [-0.69, 8.09, 9.17], [-3.24, 9.44, 9.14], [-3.25, 6.74, 9.14], [-4.32, 8.09, 11.42], [-4.32, 5.4, 11.42], [-1.79, 6.75, 11.42], [-6.85, 4.05, 11.42], [-2.88, 5.4, 13.7], [-2.88, 8.09, 13.7], [-5.41, 4.05, 13.7], [-0.35, 6.75, 13.7], [-1.41, 8.1, 16.02], [-1.37, 5.4, 15.95], [-3.97, 6.74, 15.93], [-3.96, 9.44, 15.96], [-5.08, 5.37, 18.17], [-4.91, 8.05, 18.21], [-7.57, 4.07, 18.25], [-2.52, 6.73, 18.15], [-7.2, 8.1, 6.92], [-7.39, 5.4, 6.81], [0.32, 1.39, 6.86], [0.32, 4.01, 6.87], [-5.78, 5.4, 9.11], [-5.75, 8.09, 9.17], [1.81, 4.05, 9.14], [-8.3, 6.74, 9.14], [0.73, 2.7, 11.42], [-9.38, 5.4, 11.42], [-6.85, 6.75, 11.42], [3.26, 4.05, 11.42], [-7.93, 5.4, 13.7], [2.17, 2.7, 13.7], [-5.41, 9.44, 13.7], [-5.41, 6.75, 13.7], [-6.48, 8.07, 16.01], [-6.49, 5.38, 15.93], [1.08, 1.35, 16.01], [1.09, 4.03, 15.99], [-5.04, 10.75, 18.26], [0.01, 2.66, 18.48], [2.55, 4.03, 18.18], [-7.52, 6.68, 18.23], [-2.14, 2.7, 6.92], [2.72, 5.4, 6.81], [0.32, 6.78, 6.86], [-4.74, 4.01, 6.87], [4.33, 5.4, 9.11], [-0.69, 2.7, 9.17], [-3.24, 4.05, 9.14], [1.81, 6.74, 9.14], [-4.32, 2.7, 11.42], [0.73, 5.4, 11.42], [-1.79, 1.35, 11.42], [-1.79, 4.05, 11.42], [2.17, 5.4, 13.7], [-2.88, 2.7, 13.7], [-0.35, 4.05, 13.7], [-0.35, 1.35, 13.7], [-1.44, 2.7, 16.05], [3.67, 5.38, 15.94], [1.1, 6.72, 15.99], [-3.98, 4.04, 15.93], [-0.05, 5.39, 18.32], [-4.86, 2.7, 18.29], [-2.55, 4.12, 18.15], [-2.38, 1.28, 18.22], [1.58, 5.98, 33.61], [-0.3, 2.45, 33.38], [-1.01, 5.19, 32.55], [3.67, 5.84, 31.47], [-2.11, 3.14, 30.94], [1.03, 4.96, 30.53], [0.21, 7.46, 28.57], [-1.71, 3.89, 28.26], [0.94, 4.79, 27.63], [-2.77, 1.88, 26.49], [-0.12, 2.78, 25.86], [-0.36, 6.41, 25.54], [-2.86, 1.75, 23.54], [0.25, 3.5, 23.18], [-0.44, 6.22, 22.62], [-0.8, 1.49, 21.4], [-1.43, 4.18, 20.66], [1.58, 6.01, 20.63], [-1.79, 7.78, 33.61], [-3.67, 4.25, 33.38], [-4.38, 6.99, 32.55], [0.3, 7.64, 31.47], [-5.48, 4.94, 30.94], [-2.34, 6.75, 30.53], [-3.16, 9.26, 28.57], [-5.07, 5.69, 28.26], [-2.43, 6.59, 27.63], [-6.14, 3.68, 26.49], [-3.49, 4.58, 25.86], [-3.73, 8.2, 25.54], [-6.21, 3.54, 23.52], [-3.09, 5.3, 23.16], [-3.81, 8.03, 22.62], [-4.16, 3.35, 21.36], [-4.84, 6.12, 20.7], [-1.75, 7.81, 20.59], [-5.16, 9.58, 33.61], [-7.04, 6.05, 33.38], [2.36, 3.39, 32.55], [-3.07, 9.43, 31.47], [1.26, 1.34, 30.94], [-5.71, 8.55, 30.53], [3.58, 5.66, 28.57], [1.66, 2.09, 28.26], [-5.8, 8.39, 27.63], [-9.51, 5.48, 26.49], [-6.86, 6.38, 25.86], [3.01, 4.61, 25.54], [-9.59, 5.33, 23.53], [-6.49, 7.1, 23.16], [2.89, 4.44, 22.64], [-7.51, 5.12, 21.33], [1.87, 2.43, 20.69], [-5.17, 9.59, 20.65]], "largest_force_eV_per_A": 0.021}, "notes_on_the_results": {"warnings": ["TaSb₂ has few states at its Fermi level, which its faces, strain or doping can therefore move, and it's calculated without spin–orbit coupling."]}, "run_times": ["structure search with the learned potential PET-MAD and D3 (126 atoms): 164 s on 16 vCPUs (AMD EPYC).", "r²SCAN+rVV10 relaxation of a slab in our DFT code, 3 runs (54 to 126 atoms): 42 to 253 s each on 16 vCPUs (Intel Xeon).", "r²SCAN+rVV10 single point of a slab in our DFT code (126 atoms): 656 s on 60 vCPUs (Intel Xeon).", "r²SCAN+rVV10 single point of a slab in our DFT code, 2 runs (54 to 72 atoms): 85 to 165 s each on 16 vCPUs (AMD EPYC, Intel Xeon)."]}